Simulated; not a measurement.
{"formula": "Ba3PdI2", "space_group": "Immm", "property": "band gap", "method": {"name": "HSE06, without phonons or spin–orbit coupling", "program": "dft", "known_error": "In our tests HSE06 left no gap in two magnets that are measured to have one of about 1 eV or more."}, "notes": ["The calculation keeps the crystal's symmetry, so it could miss a gap that needs orbitals or charges to order, or atoms to pair.", "The remaining notes are on the crystal's structure and ground state.", "Without a U, r²SCAN+rVV10 can turn an insulating oxide or halide with moments into a metal."], "caution": "The crystal's structure or ground state is in some doubt; see the notes after the results.", "values": {"band_gap_eV": 0.0}, "structure": {"cell": {"a": 4.521, "b": 6.901, "c": 15.715}, "sites": [["Ba", "2a", 0, 0, 0], ["Ba", "4i", 0, 0, 0.3679], ["Pd", "2d", 0.5, 0, 0.5], ["I", "4j", 0.5, 0, 0.1845]], "relaxed_in": "r²SCAN+rVV10", "starting_structure": "a calculated one from the Alexandria database"}, "ground_state": {"method": "r²SCAN+rVV10", "program": "dft", "energy_above_hull_meV_per_atom": 0, "band_gap_eV": 0.0, "band_gap_with_spin_orbit_eV": 0.0, "magnetic_order": "antiferromagnetic"}, "notes_on_the_results": {"notes": ["The remaining notes are on the crystal's structure and ground state.", "DFT often gives a metal weak moments that the real one lacks, so this one's may not be real."]}, "run_times": {"this_property": ["HSE06 single point with band energies (12 atoms, 36 k-points, bands at 9 k-points, spin-polarised): 58 s on 32 vCPUs (AMD EPYC).", "PBEsol+U single point (12 atoms, 12 k-points, spin-polarised): 26 s on 4 vCPUs (Intel Xeon Platinum 8259CL).", "HSE06 single point (12 atoms, 36 k-points, spin-polarised): 35 s on 32 vCPUs (AMD EPYC).", "Together these used 51 vCPU-minutes."]}}